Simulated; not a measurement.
{"formula": "MnWO3F2", "space_group": "Cmcm", "property": "a calculation that gave no result", "of": {"calculation": "magnetocrystalline anisotropy", "settings": {"functional": "r2SCAN", "self-consistent": false}}, "method": {"name": "magnetocrystalline anisotropy, for the crystal as relaxed in r²SCAN+U (U = 1.7 eV on Mn and 3 eV on W)", "program": "dft"}, "notes": ["The remaining notes are on the crystal's structure and ground state.", "In our tests on oxides of divalent Mn or Ni, the gap in r²SCAN with a U was mostly too narrow, by up to 1.8 eV.", "r²SCAN+U can choose the wrong magnetic order, or give one to a crystal that really has none."], "structure": {"cell": {"a": 3.668, "b": 10.369, "c": 9.787}, "sites": [["Mn", "4a", 0, 0, 0], ["W", "4c", 0, 0.2737, 0.25], ["O", "4c", 0, 0.8194, 0.25], ["O", "8f", 0, 0.1667, 0.112], ["F", "8f", 0, 0.4331, 0.111]], "relaxed_in": "r²SCAN+U (U = 1.7 eV on Mn and 3 eV on W)", "starting_structure": "a calculated one from the Open Quantum Materials Database"}, "ground_state": {"method": "r²SCAN+U", "program": "dft", "energy_above_hull_meV_per_atom": 0, "magnetic_order": "antiferromagnetic"}, "notes_on_the_results": {"notes": ["The anisotropy is not settled, since spin–orbit coupling cants the spins or mixes the levels too strongly for second variation to hold. Second variation gives K = 0.247 MJ/m³, which isn't given as a value. Spin–orbit coupling is added to the collinear state by second variation. In r²SCAN the spin moments within atomic spheres are Mn ±4.14 μB. This calculation leaves out the U, so its moments and gap differ from the ground state's. Without spin–orbit coupling, and on a rough k-mesh, the gap is about 2.1 eV. The finest k-mesh has 360 points, with 202 empty bands and a smearing of 0.05 eV.", "The remaining notes are on the crystal's structure and ground state.", "The crystal's relaxation began in space group P2_1/m with 14 atoms in the primitive cell, and ended within 0.03 Å of the higher symmetry of space group Cmcm."]}, "run_times": {"this_calculation": ["r²SCAN single point with force-theorem magnetic anisotropy, 2 runs (28 atoms, 45 k-points, spin-polarised): 35 s and 9.9 min (360-point k-mesh for the non-self-consistent bands) on 16 vCPUs.", "pymatgen, Ewald sums of magnetic dipoles: 1 s on 4 vCPUs (AMD EPYC).", "Together these used 2.8 vCPU-hours."]}}